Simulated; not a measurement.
{"formula": "La2Ag2Ga", "space_group": "C2/m", "property": "electric field gradients and quadrupole couplings", "method": {"name": "r²SCAN", "program": "dft", "known_error": "In our tests on 74 crystals, 83 quadrupole couplings of various elements lay typically 10% from the measured ones, and within 25% four times in five, though small ones can be far off."}, "notes": ["The gradients are for atoms at rest. Vzz is the tensor's principal value of largest size. A coupling is the size of eQVzz/h, for the isotope's tabulated quadrupole moment Q (Stone, IAEA, INDC(NDS)-0833, 2021). A site's number counts its element's sites in the structure's order."], "caution": "Some of these results are doubtful; see the notes after them.", "values": {"sites": {"La1": {"Vzz_1e21_V_per_m2": 6.59, "asymmetry": 0.04, "isotope": "139La", "quadrupole_coupling_size_MHz": 32.8, "highest_NQR_line_MHz": 7.03}, "La2": {"Vzz_1e21_V_per_m2": 10.1, "asymmetry": 0.0, "isotope": "139La", "quadrupole_coupling_size_MHz": 50.2, "highest_NQR_line_MHz": 10.8}, "Ag1": {"Vzz_1e21_V_per_m2": 7.97, "asymmetry": 0.4}, "Ag2": {"Vzz_1e21_V_per_m2": -10.3, "asymmetry": 0.05}, "Ga": {"Vzz_1e21_V_per_m2": 3.63, "asymmetry": 0.65, "Vzz_axis": "along c", "isotope": "69Ga", "quadrupole_coupling_size_MHz": 15.0, "highest_NQR_line_MHz": 8.0}}}, "structure": {"cell": {"a": 11.11, "b": 4.584, "c": 11.407, "beta": 116.22}, "sites": [["La", "4i", 0.0321, 0, 0.3505], ["La", "4i", 0.1996, 0, 0.1147], ["Ag", "4i", 0.3559, 0, 0.4337], ["Ag", "4i", 0.4904, 0, 0.1189], ["Ga", "4i", 0.2694, 0, 0.6626]], "relaxed_in": "r²SCAN", "starting_structure": "a calculated one from the Alexandria database"}, "ground_state": {"method": "r²SCAN", "program": "dft", "energy_above_hull_meV_per_atom": 64, "magnetic_order": "none"}, "notes_on_the_results": {"notes": ["By Löwdin's projections, Ga's p orbital along the axis of Vzz holds 0.85 electrons, and the two across it 0.90 each on average. These counts move charge from anions to cations, so they compare only between sites with like neighbours, and to about 0.03 electron. In our tests an imbalance of under 0.2 electron followed the gradient poorly.", "At La1, La2, Ag1 and Ag2, a coarser mesh of k-points may change the gradient by up to a quarter, or by 0.04 × 10²¹ V/m² where it is small."]}, "run_times": {"this_property": ["r²SCAN single point with electric field gradients, 2 runs (10 atoms): 46 s (864 k-points) and 82 s (1,620 k-points) on 16 vCPUs (Intel Xeon).", "r²SCAN single point (10 atoms, 450 k-points): 34 s on 16 vCPUs (Intel Xeon).", "Together these used 43 vCPU-minutes."]}}